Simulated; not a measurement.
{"formula": "Mn3IrGe", "space_group": "P2_13", "property": "Bader charges", "method": {"name": "r²SCAN, with Bader's analysis of the density", "program": "our DFT code", "known_error": "In our tests on over 100 crystals, our DFT code's and VASP's mean charges of an element differed by 0.01 e in the median, and by about 0.3 e at most, in perchlorates, where our DFT code's match a calculation with all the electrons."}, "notes": ["Sites are numbered by element in the order of the structure's list, and are given only where an element's atoms differ by 0.05 e or more.", "A range is over the atoms of one site, which the magnetic order or its distortion makes unlike.", "A Bader charge is not an oxidation state: in a salt it's usually smaller, and in an alloy it also counts how the atoms share the space.", "Our own script averages the atoms' charges, and gives any maximum of the density on a bond between two like atoms of a non-metal or metalloid to those atoms.", "Electrons between the atoms, as in an electride, count as an atom's unless the density has a maximum there.", "The values leave out spin–orbit coupling.", "The remaining notes are on the crystal's structure and ground state.", "A non-collinear magnetic order, of which none was calculated, may be lower.", "r²SCAN can give a metal moments that are too large, or that the real one lacks, and can choose the wrong order.", "r²SCAN's large moments on Mn made several metals' volumes over 5% too large in our tests."], "caution": "The crystal's structure or ground state is in some doubt; see the notes after the results.", "structure": {"cell": {"a": 6.638}, "sites": [["Mn", "12b", 0.0472, 0.1314, 0.7937], ["Ir", "4a", 0.5642, 0.5642, 0.5642], ["Ge", "4a", 0.1891, 0.1891, 0.1891]], "relaxed_in": "r²SCAN", "starting_structure": "a calculated one from the Materials Project"}, "values": {"mean_charges_e": {"Mn": 0.56, "Ir": -1.58, "Ge": -0.11}, "charges_of_unlike_sites_e": {"Mn": {"from": 0.54, "to": 0.61}}, "mean_basin_volumes_Å3": {"Mn": 12.6, "Ir": 20.8, "Ge": 14.6}}, "ground_state": {"method": "r²SCAN", "program": "our DFT code", "energy_above_hull_meV_per_atom": 0, "magnetic_order": "ferrimagnetic", "kind_of_order_is_decided_in_this_method": false}, "notes_on_the_results": {"notes": ["The remaining notes are on the crystal's structure and ground state.", "The magnetic order is undecided, since the lowest states are too close to rank with confidence.", "In its magnetic order, a distortion strains the crystal by up to 1.6% and shifts atoms by up to 0.07 Å, which is averaged out in the structure that is given."]}, "run_times": {"this_property": ["Our DFT code, r²SCAN single point with Bader charges (20 atoms, 432 k-points, spin-polarised): 3.5 min on 16 vCPUs (AMD EPYC)."]}}